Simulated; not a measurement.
{"formula": "Ca2AuTe", "space_group": "Cmcm", "property": "orbital make-up of the electronic states", "method": {"name": "r²SCAN+rVV10, with Löwdin's projections of the states", "program": "our DFT code", "known_error": "In our tests on 61 crystals, our DFT code and VASP agreed within 0.05 eV on a centre and 1 point on a share nine times in ten, but another choice of orbitals often changes a share by 10 to 60% of itself, and typically moves a centre by 0.1 eV, or by 0.3 for an early metal's d and 0.7 for a metal's p."}, "notes": ["Our DFT code projects the states on free atoms' orbitals, made orthogonal by Löwdin's method, and our own script averages over energy, so counts and shares are approximate.", "A shell's centre is the mean energy of the middle 80% of its filled states, over all its element's atoms, and its marks are the means around their 10% and 90% points. Its count includes its share of the bonds, so a formally empty shell has one too.", "Energies are from the Fermi level, and states are counted down to −12 eV, or −17 for Te 5s and Te 5p. A shell may have gaps between its marks, so its centre is a mean and needn't be a level. Weight in a distant band can pull a mark far out, and the centre too.", "Densities of states are of both spins, and are converged to about 5%, except beside narrow peaks and in dips. Those at the Fermi level are averaged over about 0.1 eV, so beside a steep edge they take in its tail.", "The empty d shell of Ca is projected on for the shares, and not for the counts.", "The d shell of Ca is wide enough to take in part of the neighbours' states, so its weight at the Fermi level can be too high.", "These states are calculated without spin–orbit coupling, which would split Au 5d and Te 5p."], "caution": "Some of these results are doubtful; see the notes after them.", "structure": {"cell": {"a": 4.285, "b": 23.753, "c": 4.505}, "sites": [["Ca", "4c", 0, 0.0607, 0.25], ["Ca", "4c", 0, 0.3253, 0.25], ["Au", "4c", 0, 0.4633, 0.25], ["Te", "4c", 0, 0.1893, 0.25]], "relaxed_in": "r²SCAN+rVV10", "starting_structure": "a calculated one from the Alexandria database"}, "values": {"filled_shells": {"Au 5d": {"electrons_per_atom": 9.8, "centre_eV": -4.77, "lower_mark_eV": -5.6, "upper_mark_eV": -3.8}, "Te 5s": {"electrons_per_atom": 1.8, "centre_eV": -11.69, "lower_mark_eV": -12.0, "upper_mark_eV": -11.0}, "Te 5p": {"electrons_per_atom": 5.4, "centre_eV": -3.26, "lower_mark_eV": -4.4, "upper_mark_eV": -2.3}}, "states_at_the_fermi_level_per_eV_per_atom": 0.41, "mean_states_per_eV_per_atom_in_ranges_from_the_fermi_level": {"−1.5 to 0 eV": 0.16, "−0.3 to 0 eV": 0.29, "0 to 0.3 eV": 0.46, "0 to 1.5 eV": 0.49}, "shares_at_the_fermi_level_percent": {"Ca 3d": 45, "Te 5p": 3, "Au 5d": 2, "the rest": 50}, "states_at_the_fermi_level_per_eV_per_atom_of_its_element": {"Ca 3d": 0.36, "Au 5d": 0.033, "Te 5s": 0.004, "Te 5p": 0.054}}, "ground_state": {"method": "r²SCAN+rVV10", "program": "our DFT code", "energy_above_hull_meV_per_atom": 92, "magnetic_order": "none"}, "notes_on_the_results": {"notes": ["Within 1.5 eV of the Fermi level the density of states, per eV and atom and averaged over about 0.1 eV, is highest (0.76) at +0.65 eV. It stays above half of that from −0.03 to +0.97 eV. Within 1.5 eV of the Fermi level it is lowest (0.048) at −1.40 eV.", "The rest of the states lies in shells that aren't named, such as most elements' outer s, or in no orbital, as between the atoms. At the Fermi level it is so large that the named shells are a poor description. Most metals' empty p shells aren't projected on, so their neighbours' counts and shares take in part of that weight."]}, "run_times": {"this_property": ["Our DFT code, r²SCAN+rVV10 single point with density of states, 2 runs (8 atoms, 648 k-points, 3,840-point k-mesh for the density of states): 63 to 79 s each on 16 vCPUs (Intel Xeon).", "Of these, the runs added for the analysis of the shells (methods run: r²SCAN+rVV10) used 17 vCPU-minutes.", "Of these, the runs added for the analysis of the Fermi level (methods run: r²SCAN+rVV10) used 21 vCPU-minutes.", "A calculation may also rest on runs that weren't added for it."]}}